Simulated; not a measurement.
{"series": "Hyperfine couplings: single H atoms in oxygen vacancies in amorphous In–Ga–Zn oxide (In:Ga:Zn = 1:3:2)", "what_changes": "the site", "about": "These values are gathered from the members' own records, and the series may have further members that aren't given here. A pair of members is compared in the methods that have both. The methods disagree on it if two put it in opposite orders, each by more than any stated margin, and it's otherwise too close to tell if one is within that margin. Signs are counted likewise. A percentage is null where the mean size is within the margin. Agreement between methods doesn't show that they're right.", "quantities": [{"quantity": "the standard deviation of the whole ESR pattern at charge 0 (with one electron trapped on metals), in mT", "methods_and_checks": ["Plane-wave PAW DFT in VASP 6.6.1, with the potentials In_d, Ga_d_GW, Zn, O and H, at 450 eV, in a periodic amorphous cell of about 72 metal atoms, made self-consistent at the one k-point (¼, ¼, ¼). Each run begins with a rough one in PBEsol, which in a charged cell gives a BRMIX warning, as it starts from neutral atoms. Every run is a single point at a structure that r²SCAN relaxed in our DFT code, in a cell that a learned potential had quenched. A defect's structure is a minimum from a search about one site. It needn't be the lowest there, nor its charge the stable one. The cell has one defect for about 100 O, and a uniform background cancels any charge. Its O are matched to the perfect film's by the least movement, which also names any vacant site, and a distance from the defect is from the nearest of that site and its H. r²SCAN and LAK are meta-GGAs, and HSE06 is a screened hybrid. A hyperfine coupling, as ESR or ENDOR sees it, is between the cell's one unpaired electron and a nucleus, with the atoms at rest, scalar relativity and no spin–orbit coupling. It has an isotropic (Fermi contact) part and a dipolar one, and its principal values include both. The core's polarisation is included for O, and left out for the metals. The nuclear g-factors are 5.586 for ¹H, −0.758 for ¹⁷O, 1.231 for ¹¹⁵In, 1.344 for ⁶⁹Ga and 0.350 for ⁶⁷Zn, from PySCF's table. An atom's spin is that within its own sphere, so the atoms' spins add up to less than one, and H's small sphere holds only about 37% of a neutral H atom's. The spread is the share of the atoms over which the spin lies, by the participation ratio of their spins' sizes. The pattern's standard deviation is that in field of all the ESR lines together, resolved splittings included, from the couplings of all the cell's In, Ga and H, taken as those isotopes, over all directions, at a g of 2 and in a much greater field. It isn't one line's width, and where one nucleus gives most of it, ESR may see separate lines. In, Ga and Zn count as bonded to O within 2.65, 2.35 and 2.5 Å, and to H within 2.45, 2.2 and 2.25, and H to O within 1.3. Such a form is almost never the stable one, and many sites have none. Of about 2,100, 99% lay over the mean of the two neighbouring charges in HSE06, and a neutral H atom by 1.7 to 3.2 eV. In eight small radicals in r²SCAN, each element's largest principal values were on average within 3% of those of PySCF with all electrons. In another, whose spin lies in a p orbital of O, r²SCAN's isotropic part there was 50% too large, and HSE06's 4%. At a Zn with spin in its d shell, the core's term that is left out can exceed the isotropic coupling. In six defects' cells in r²SCAN, four k-points moved the largest isotropic coupling by at most 3%, though in three the gap closed, so a larger cell, which wasn't tried, might not hold the electron so. LAK's and HSE06's values are at r²SCAN's structure, and would differ at their own. No second code has repeated a film. Against the largest principal values at ten nuclei, of interstitial Zn in ZnSe, H in CaF₂, muonium in MgO and the radicals ZnH, GaO and InO, HSE06's median miss was 5%, with eight within 30%, which passes our bars of 15% and three quarters. r²SCAN's was 5%, and LAK's 6%. But the only Ga and In among them, in GaO and InO, were 46 and 68% too small in HSE06, 30 and 44% in r²SCAN, and 10 and 12% in LAK. We found no measured coupling of a vacancy, or in a film."], "members": [{"member": "cell 1, site 116", "r²SCAN": 173.4, "LAK": 164.7, "HSE06": 184.6}, {"member": "cell 1, site 145", "note": "Its form lies over another that a wider search found at its site."}, {"member": "cell 1, site 87", "r²SCAN": 473.5, "LAK": 481.5, "HSE06": 485.0}, {"member": "cell 2, site 142", "note": "Its form is shallow in r²SCAN, and may ionise in a larger cell. Its form lies over another that a wider search found at its site.", "r²SCAN": 128.1, "LAK": 128.4, "HSE06": 128.2}, {"member": "cell 2, site 167", "r²SCAN": 277.5, "LAK": 274.1, "HSE06": 300.2}, {"member": "cell 3, site 119"}, {"member": "cell 3, site 156", "r²SCAN": 77.8, "LAK": 78.8, "HSE06": 78.7}, {"member": "cell 4, site 126", "note": "Its form is shallow in r²SCAN, and may ionise in a larger cell.", "r²SCAN": 196.7, "LAK": 186.2, "HSE06": 219.7}, {"member": "cell 4, site 145", "note": "Its form is a separate and much higher structure."}, {"member": "cell 4, site 157", "note": "Its form is shallow in r²SCAN, and may ionise in a larger cell.", "r²SCAN": 78.3, "LAK": 78.6, "HSE06": 78.1}, {"member": "cell 5, site 123", "r²SCAN": 139.5, "LAK": 144.8, "HSE06": 143.1}, {"member": "cell 5, site 165", "note": "Its form lies over another that a wider search found at its site.", "r²SCAN": 53.6, "LAK": 55.9, "HSE06": 58.1}, {"member": "cell 6, site 134"}, {"member": "cell 6, site 142", "note": "Its form lies over another that a wider search found at its site.", "r²SCAN": 116.5, "LAK": 121.6, "HSE06": 117.6}, {"member": "cell 7, site 104", "note": "Its form lies over another that a wider search found at its site."}, {"note": "Its form is shallow in r²SCAN, and may ionise in a larger cell. Its form lies over another that a wider search found at its site.", "r²SCAN": 80.1, "LAK": 82.6, "HSE06": 83.1}, {"member": "cell 7, site 80"}, {"member": "cell 8, site 108", "r²SCAN": 63.2, "LAK": 63.6, "HSE06": 64.2}, {"member": "cell 8, site 142", "note": "Its form is shallow in r²SCAN, and may ionise in a larger cell. Its form lies over another that a wider search found at its site.", "r²SCAN": 148.1, "LAK": 155.5, "HSE06": 150.4}, {"r²SCAN": 69.4, "LAK": 70.6, "HSE06": 71.8}]}, {"quantity": "⁶⁹Ga's isotropic coupling at the metal with the most spin at charge 0 (with one electron trapped on metals), in MHz", "methods_and_checks": ["Plane-wave PAW DFT in VASP 6.6.1, with the potentials In_d, Ga_d_GW, Zn, O and H, at 450 eV, in a periodic amorphous cell of about 72 metal atoms, made self-consistent at the one k-point (¼, ¼, ¼). Each run begins with a rough one in PBEsol, which in a charged cell gives a BRMIX warning, as it starts from neutral atoms. Every run is a single point at a structure that r²SCAN relaxed in our DFT code, in a cell that a learned potential had quenched. A defect's structure is a minimum from a search about one site. It needn't be the lowest there, nor its charge the stable one. The cell has one defect for about 100 O, and a uniform background cancels any charge. Its O are matched to the perfect film's by the least movement, which also names any vacant site, and a distance from the defect is from the nearest of that site and its H. r²SCAN and LAK are meta-GGAs, and HSE06 is a screened hybrid. A hyperfine coupling, as ESR or ENDOR sees it, is between the cell's one unpaired electron and a nucleus, with the atoms at rest, scalar relativity and no spin–orbit coupling. It has an isotropic (Fermi contact) part and a dipolar one, and its principal values include both. The core's polarisation is included for O, and left out for the metals. The nuclear g-factors are 5.586 for ¹H, −0.758 for ¹⁷O, 1.231 for ¹¹⁵In, 1.344 for ⁶⁹Ga and 0.350 for ⁶⁷Zn, from PySCF's table. An atom's spin is that within its own sphere, so the atoms' spins add up to less than one, and H's small sphere holds only about 37% of a neutral H atom's. The spread is the share of the atoms over which the spin lies, by the participation ratio of their spins' sizes. The pattern's standard deviation is that in field of all the ESR lines together, resolved splittings included, from the couplings of all the cell's In, Ga and H, taken as those isotopes, over all directions, at a g of 2 and in a much greater field. It isn't one line's width, and where one nucleus gives most of it, ESR may see separate lines. In, Ga and Zn count as bonded to O within 2.65, 2.35 and 2.5 Å, and to H within 2.45, 2.2 and 2.25, and H to O within 1.3. Such a form is almost never the stable one, and many sites have none. Of about 2,100, 99% lay over the mean of the two neighbouring charges in HSE06, and a neutral H atom by 1.7 to 3.2 eV. In eight small radicals in r²SCAN, each element's largest principal values were on average within 3% of those of PySCF with all electrons. In another, whose spin lies in a p orbital of O, r²SCAN's isotropic part there was 50% too large, and HSE06's 4%. At a Zn with spin in its d shell, the core's term that is left out can exceed the isotropic coupling. In six defects' cells in r²SCAN, four k-points moved the largest isotropic coupling by at most 3%, though in three the gap closed, so a larger cell, which wasn't tried, might not hold the electron so. LAK's and HSE06's values are at r²SCAN's structure, and would differ at their own. No second code has repeated a film. Against the largest principal values at ten nuclei, of interstitial Zn in ZnSe, H in CaF₂, muonium in MgO and the radicals ZnH, GaO and InO, HSE06's median miss was 5%, with eight within 30%, which passes our bars of 15% and three quarters. r²SCAN's was 5%, and LAK's 6%. But the only Ga and In among them, in GaO and InO, were 46 and 68% too small in HSE06, 30 and 44% in r²SCAN, and 10 and 12% in LAK. We found no measured coupling of a vacancy, or in a film."], "members": [{"member": "cell 1, site 116, Ga 15 (3 O)", "r²SCAN": 1555.0, "LAK": 1599.0, "HSE06": 1554.0}, {"note": "Its form lies over another that a wider search found at its site."}, {"note": "Its form is shallow in r²SCAN, and may ionise in a larger cell. Its form lies over another that a wider search found at its site.", "r²SCAN": 2492.0, "LAK": 2667.0, "HSE06": 2528.0}, {"member": "cell 3, site 156, Ga 24 (3 O)", "r²SCAN": 1749.0, "LAK": 1775.0, "HSE06": 1767.0}, {"note": "Its form is a separate and much higher structure."}, {"member": "cell 4, site 157, Ga 13 (3 O)", "note": "Its form is shallow in r²SCAN, and may ionise in a larger cell.", "r²SCAN": 1508.0, "LAK": 1580.0, "HSE06": 1537.0}, {"member": "cell 5, site 123, Ga 34 (3 O)", "r²SCAN": 3483.0, "LAK": 3618.0, "HSE06": 3573.0}, {"note": "Its form lies over another that a wider search found at its site.", "r²SCAN": 1335.0, "LAK": 1393.0, "HSE06": 1448.0}, {"r²SCAN": 3920.0, "LAK": 4061.0, "HSE06": 3988.0}, {"r²SCAN": 2271.0, "LAK": 2332.0, "HSE06": 2351.0}, {"note": "Its form lies over another that a wider search found at its site.", "r²SCAN": 2904.0, "LAK": 3033.0, "HSE06": 2934.0}, {"note": "Its form lies over another that a wider search found at its site.", "r²SCAN": 2181.0, "LAK": 2286.0, "HSE06": 2214.0}, {"note": "Its form is shallow in r²SCAN, and may ionise in a larger cell. Its form lies over another that a wider search found at its site.", "r²SCAN": 1873.0, "LAK": 2006.0, "HSE06": 1966.0}, {"member": "cell 8, site 108, Ga 46 (3 O)", "r²SCAN": 1575.0, "LAK": 1587.0, "HSE06": 1601.0}, {"note": "Its form is shallow in r²SCAN, and may ionise in a larger cell. Its form lies over another that a wider search found at its site.", "r²SCAN": 3599.0, "LAK": 3825.0, "HSE06": 3691.0}, {"r²SCAN": 1724.0, "LAK": 1759.0, "HSE06": 1789.0}]}, {"quantity": "¹H's isotropic coupling at an H that isn't a hydroxyl's at charge 0 (with one electron trapped on metals), in MHz", "methods_and_checks": ["Plane-wave PAW DFT in VASP 6.6.1, with the potentials In_d, Ga_d_GW, Zn, O and H, at 450 eV, in a periodic amorphous cell of about 72 metal atoms, made self-consistent at the one k-point (¼, ¼, ¼). Each run begins with a rough one in PBEsol, which in a charged cell gives a BRMIX warning, as it starts from neutral atoms. Every run is a single point at a structure that r²SCAN relaxed in our DFT code, in a cell that a learned potential had quenched. A defect's structure is a minimum from a search about one site. It needn't be the lowest there, nor its charge the stable one. The cell has one defect for about 100 O, and a uniform background cancels any charge. Its O are matched to the perfect film's by the least movement, which also names any vacant site, and a distance from the defect is from the nearest of that site and its H. r²SCAN and LAK are meta-GGAs, and HSE06 is a screened hybrid. A hyperfine coupling, as ESR or ENDOR sees it, is between the cell's one unpaired electron and a nucleus, with the atoms at rest, scalar relativity and no spin–orbit coupling. It has an isotropic (Fermi contact) part and a dipolar one, and its principal values include both. The core's polarisation is included for O, and left out for the metals. The nuclear g-factors are 5.586 for ¹H, −0.758 for ¹⁷O, 1.231 for ¹¹⁵In, 1.344 for ⁶⁹Ga and 0.350 for ⁶⁷Zn, from PySCF's table. An atom's spin is that within its own sphere, so the atoms' spins add up to less than one, and H's small sphere holds only about 37% of a neutral H atom's. The spread is the share of the atoms over which the spin lies, by the participation ratio of their spins' sizes. The pattern's standard deviation is that in field of all the ESR lines together, resolved splittings included, from the couplings of all the cell's In, Ga and H, taken as those isotopes, over all directions, at a g of 2 and in a much greater field. It isn't one line's width, and where one nucleus gives most of it, ESR may see separate lines. In, Ga and Zn count as bonded to O within 2.65, 2.35 and 2.5 Å, and to H within 2.45, 2.2 and 2.25, and H to O within 1.3. Such a form is almost never the stable one, and many sites have none. Of about 2,100, 99% lay over the mean of the two neighbouring charges in HSE06, and a neutral H atom by 1.7 to 3.2 eV. In eight small radicals in r²SCAN, each element's largest principal values were on average within 3% of those of PySCF with all electrons. In another, whose spin lies in a p orbital of O, r²SCAN's isotropic part there was 50% too large, and HSE06's 4%. At a Zn with spin in its d shell, the core's term that is left out can exceed the isotropic coupling. In six defects' cells in r²SCAN, four k-points moved the largest isotropic coupling by at most 3%, though in three the gap closed, so a larger cell, which wasn't tried, might not hold the electron so. LAK's and HSE06's values are at r²SCAN's structure, and would differ at their own. No second code has repeated a film. Against the largest principal values at ten nuclei, of interstitial Zn in ZnSe, H in CaF₂, muonium in MgO and the radicals ZnH, GaO and InO, HSE06's median miss was 5%, with eight within 30%, which passes our bars of 15% and three quarters. r²SCAN's was 5%, and LAK's 6%. But the only Ga and In among them, in GaO and InO, were 46 and 68% too small in HSE06, 30 and 44% in r²SCAN, and 10 and 12% in LAK. We found no measured coupling of a vacancy, or in a film."], "members": [{"member": "cell 1, site 116, H 167 (Ga)", "r²SCAN": 95.0, "LAK": 82.0, "HSE06": 87.0}, {"note": "Its form lies over another that a wider search found at its site.", "r²SCAN": 10.0, "LAK": 9.0, "HSE06": 8.0}, {"member": "cell 1, site 87, H 167 (InZn)", "r²SCAN": 31.0, "LAK": 28.0}, {"note": "Its form is shallow in r²SCAN, and may ionise in a larger cell. Its form lies over another that a wider search found at its site.", "LAK": 154.0, "HSE06": 149.0}, {"r²SCAN": 18.0, "LAK": 19.0}, {"member": "cell 2, site 167, H 167 (InZn)", "r²SCAN": 98.0, "LAK": 91.0, "HSE06": 90.0}, {"r²SCAN": 116.0, "LAK": 113.0, "HSE06": 101.0}, {"member": "cell 3, site 156, H 167 (Ga)", "r²SCAN": 66.0, "LAK": 57.0, "HSE06": 60.0}, {"member": "cell 4, site 126, H 167 (GaZn)", "note": "Its form is shallow in r²SCAN, and may ionise in a larger cell.", "r²SCAN": 8.0, "LAK": 7.0, "HSE06": 6.0}, {"note": "Its form is a separate and much higher structure.", "r²SCAN": 7.0, "LAK": 6.0, "HSE06": 5.0}, {"member": "cell 4, site 157, H 167 (Ga2)", "note": "Its form is shallow in r²SCAN, and may ionise in a larger cell.", "r²SCAN": 87.0, "LAK": 70.0, "HSE06": 78.0}, {"member": "cell 5, site 123, H 167 (InGa)", "r²SCAN": 9.0, "LAK": 8.0, "HSE06": 7.0}, {"note": "Its form lies over another that a wider search found at its site.", "r²SCAN": 1.0, "LAK": 1.0, "HSE06": 1.0}, {"r²SCAN": 53.0, "LAK": 59.0, "HSE06": 44.0}, {"r²SCAN": 111.0, "LAK": 99.0, "HSE06": 102.0}, {"note": "Its form lies over another that a wider search found at its site.", "r²SCAN": 205.0, "LAK": 204.0, "HSE06": 190.0}, {"r²SCAN": 11.0, "LAK": -1.0, "HSE06": 8.0}, {"note": "Its form lies over another that a wider search found at its site.", "r²SCAN": 234.0, "LAK": 223.0, "HSE06": 220.0}, {"note": "Its form is shallow in r²SCAN, and may ionise in a larger cell. Its form lies over another that a wider search found at its site.", "r²SCAN": 8.0, "LAK": 7.0, "HSE06": 5.0}, {"member": "cell 7, site 80, H 167 (InGa)", "r²SCAN": 149.0, "LAK": 143.0}, {"member": "cell 8, site 108, H 167 (GaZn)", "r²SCAN": 2.0, "LAK": 1.0, "HSE06": 1.0}, {"note": "Its form is shallow in r²SCAN, and may ionise in a larger cell. Its form lies over another that a wider search found at its site.", "r²SCAN": 31.0, "LAK": 25.0, "HSE06": 26.0}, {"r²SCAN": 6.0, "LAK": 5.0, "HSE06": 4.0}]}, {"quantity": "¹¹⁵In's isotropic coupling at the metal with the most spin at charge 0 (with one electron trapped on metals), in MHz", "methods_and_checks": ["Plane-wave PAW DFT in VASP 6.6.1, with the potentials In_d, Ga_d_GW, Zn, O and H, at 450 eV, in a periodic amorphous cell of about 72 metal atoms, made self-consistent at the one k-point (¼, ¼, ¼). Each run begins with a rough one in PBEsol, which in a charged cell gives a BRMIX warning, as it starts from neutral atoms. Every run is a single point at a structure that r²SCAN relaxed in our DFT code, in a cell that a learned potential had quenched. A defect's structure is a minimum from a search about one site. It needn't be the lowest there, nor its charge the stable one. The cell has one defect for about 100 O, and a uniform background cancels any charge. Its O are matched to the perfect film's by the least movement, which also names any vacant site, and a distance from the defect is from the nearest of that site and its H. r²SCAN and LAK are meta-GGAs, and HSE06 is a screened hybrid. A hyperfine coupling, as ESR or ENDOR sees it, is between the cell's one unpaired electron and a nucleus, with the atoms at rest, scalar relativity and no spin–orbit coupling. It has an isotropic (Fermi contact) part and a dipolar one, and its principal values include both. The core's polarisation is included for O, and left out for the metals. The nuclear g-factors are 5.586 for ¹H, −0.758 for ¹⁷O, 1.231 for ¹¹⁵In, 1.344 for ⁶⁹Ga and 0.350 for ⁶⁷Zn, from PySCF's table. An atom's spin is that within its own sphere, so the atoms' spins add up to less than one, and H's small sphere holds only about 37% of a neutral H atom's. The spread is the share of the atoms over which the spin lies, by the participation ratio of their spins' sizes. The pattern's standard deviation is that in field of all the ESR lines together, resolved splittings included, from the couplings of all the cell's In, Ga and H, taken as those isotopes, over all directions, at a g of 2 and in a much greater field. It isn't one line's width, and where one nucleus gives most of it, ESR may see separate lines. In, Ga and Zn count as bonded to O within 2.65, 2.35 and 2.5 Å, and to H within 2.45, 2.2 and 2.25, and H to O within 1.3. Such a form is almost never the stable one, and many sites have none. Of about 2,100, 99% lay over the mean of the two neighbouring charges in HSE06, and a neutral H atom by 1.7 to 3.2 eV. In eight small radicals in r²SCAN, each element's largest principal values were on average within 3% of those of PySCF with all electrons. In another, whose spin lies in a p orbital of O, r²SCAN's isotropic part there was 50% too large, and HSE06's 4%. At a Zn with spin in its d shell, the core's term that is left out can exceed the isotropic coupling. In six defects' cells in r²SCAN, four k-points moved the largest isotropic coupling by at most 3%, though in three the gap closed, so a larger cell, which wasn't tried, might not hold the electron so. LAK's and HSE06's values are at r²SCAN's structure, and would differ at their own. No second code has repeated a film. Against the largest principal values at ten nuclei, of interstitial Zn in ZnSe, H in CaF₂, muonium in MgO and the radicals ZnH, GaO and InO, HSE06's median miss was 5%, with eight within 30%, which passes our bars of 15% and three quarters. r²SCAN's was 5%, and LAK's 6%. But the only Ga and In among them, in GaO and InO, were 46 and 68% too small in HSE06, 30 and 44% in r²SCAN, and 10 and 12% in LAK. We found no measured coupling of a vacancy, or in a film."], "members": [{"member": "cell 1, site 87, In 9 (4 O)", "r²SCAN": 4551.0, "LAK": 4646.0, "HSE06": 4662.0}, {"r²SCAN": 6440.0, "LAK": 6766.0, "HSE06": 6759.0}, {"member": "cell 2, site 167, In 4 (4 O and 1 H)", "r²SCAN": 2694.0, "LAK": 2660.0, "HSE06": 2916.0}, {"member": "cell 7, site 80, In 8 (4 O)", "r²SCAN": 4654.0, "LAK": 4722.0, "HSE06": 4761.0}], "agreement": {"margin": 10.0, "all methods": {"on_each_member's_sign": {"agree": 4, "disagree": 0}, "on_each_pair's_order": {"agree": 6, "disagree": 0}}, "LAK against r²SCAN": {"on_each_member's_sign": {"agree": 4, "disagree": 0}, "on_each_pair's_order": {"agree": 6, "disagree": 0}, "mean_difference": 114.0, "mean_absolute_difference_as_percent_of_the_mean_size": 2.9, "mean_absolute_difference_in_changes_between_members_as_percent_of_their_mean_size": 9.8}, "HSE06 against r²SCAN": {"on_each_member's_sign": {"agree": 4, "disagree": 0}, "on_each_pair's_order": {"agree": 6, "disagree": 0}, "mean_difference": 190.0, "mean_absolute_difference_as_percent_of_the_mean_size": 4.1, "mean_absolute_difference_in_changes_between_members_as_percent_of_their_mean_size": 6.6}}}, {"quantity": "⁶⁷Zn's isotropic coupling at the metal with the most spin at charge 0 (with one electron trapped on metals), in MHz", "methods_and_checks": ["Plane-wave PAW DFT in VASP 6.6.1, with the potentials In_d, Ga_d_GW, Zn, O and H, at 450 eV, in a periodic amorphous cell of about 72 metal atoms, made self-consistent at the one k-point (¼, ¼, ¼). Each run begins with a rough one in PBEsol, which in a charged cell gives a BRMIX warning, as it starts from neutral atoms. Every run is a single point at a structure that r²SCAN relaxed in our DFT code, in a cell that a learned potential had quenched. A defect's structure is a minimum from a search about one site. It needn't be the lowest there, nor its charge the stable one. The cell has one defect for about 100 O, and a uniform background cancels any charge. Its O are matched to the perfect film's by the least movement, which also names any vacant site, and a distance from the defect is from the nearest of that site and its H. r²SCAN and LAK are meta-GGAs, and HSE06 is a screened hybrid. A hyperfine coupling, as ESR or ENDOR sees it, is between the cell's one unpaired electron and a nucleus, with the atoms at rest, scalar relativity and no spin–orbit coupling. It has an isotropic (Fermi contact) part and a dipolar one, and its principal values include both. The core's polarisation is included for O, and left out for the metals. The nuclear g-factors are 5.586 for ¹H, −0.758 for ¹⁷O, 1.231 for ¹¹⁵In, 1.344 for ⁶⁹Ga and 0.350 for ⁶⁷Zn, from PySCF's table. An atom's spin is that within its own sphere, so the atoms' spins add up to less than one, and H's small sphere holds only about 37% of a neutral H atom's. The spread is the share of the atoms over which the spin lies, by the participation ratio of their spins' sizes. The pattern's standard deviation is that in field of all the ESR lines together, resolved splittings included, from the couplings of all the cell's In, Ga and H, taken as those isotopes, over all directions, at a g of 2 and in a much greater field. It isn't one line's width, and where one nucleus gives most of it, ESR may see separate lines. In, Ga and Zn count as bonded to O within 2.65, 2.35 and 2.5 Å, and to H within 2.45, 2.2 and 2.25, and H to O within 1.3. Such a form is almost never the stable one, and many sites have none. Of about 2,100, 99% lay over the mean of the two neighbouring charges in HSE06, and a neutral H atom by 1.7 to 3.2 eV. In eight small radicals in r²SCAN, each element's largest principal values were on average within 3% of those of PySCF with all electrons. In another, whose spin lies in a p orbital of O, r²SCAN's isotropic part there was 50% too large, and HSE06's 4%. At a Zn with spin in its d shell, the core's term that is left out can exceed the isotropic coupling. In six defects' cells in r²SCAN, four k-points moved the largest isotropic coupling by at most 3%, though in three the gap closed, so a larger cell, which wasn't tried, might not hold the electron so. LAK's and HSE06's values are at r²SCAN's structure, and would differ at their own. No second code has repeated a film. Against the largest principal values at ten nuclei, of interstitial Zn in ZnSe, H in CaF₂, muonium in MgO and the radicals ZnH, GaO and InO, HSE06's median miss was 5%, with eight within 30%, which passes our bars of 15% and three quarters. r²SCAN's was 5%, and LAK's 6%. But the only Ga and In among them, in GaO and InO, were 46 and 68% too small in HSE06, 30 and 44% in r²SCAN, and 10 and 12% in LAK. We found no measured coupling of a vacancy, or in a film."], "members": [{"member": "cell 4, site 126, Zn 71 (3 O)", "note": "Its form is shallow in r²SCAN, and may ionise in a larger cell.", "r²SCAN": 384.0, "LAK": 390.0, "HSE06": 380.0}, {"r²SCAN": 430.0, "LAK": 438.0, "HSE06": 425.0}], "agreement": {"margin": 10.0, "all methods": {"on_each_member's_sign": {"agree": 2, "disagree": 0}, "on_each_pair's_order": {"agree": 1, "disagree": 0}}, "LAK against r²SCAN": {"on_each_member's_sign": {"agree": 2, "disagree": 0}, "on_each_pair's_order": {"agree": 1, "disagree": 0}, "mean_difference": 7.0, "mean_absolute_difference_as_percent_of_the_mean_size": 1.7, "mean_absolute_difference_in_changes_between_members_as_percent_of_their_mean_size": 4.3}, "HSE06 against r²SCAN": {"on_each_member's_sign": {"agree": 2, "disagree": 0}, "on_each_pair's_order": {"agree": 1, "disagree": 0}, "mean_difference": -4.5, "mean_absolute_difference_as_percent_of_the_mean_size": 1.1, "mean_absolute_difference_in_changes_between_members_as_percent_of_their_mean_size": 2.2}}}]}